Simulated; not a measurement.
{"formula": "CoCu", "space_group": "R-3m", "property": "orbital make-up of the electronic states", "method": {"name": "r²SCAN, with Löwdin's projections of the states", "program": "our DFT code", "known_error": "In our tests on 61 crystals, our DFT code and VASP agreed within 0.05 eV on a centre and 1 point on a share nine times in ten, but another choice of orbitals often changes a share by 10 to 60% of itself, and typically moves a centre by 0.1 eV, or by 0.3 for an early metal's d and 0.7 for a metal's p."}, "notes": ["Our DFT code projects the states on free atoms' orbitals, made orthogonal by Löwdin's method, and our own script averages over energy, so counts and shares are approximate.", "A shell's centre is the mean energy of the middle 80% of its filled states, over all its element's atoms, and its marks are the means around their 10% and 90% points. Its count includes its share of the bonds, so a formally empty shell has one too.", "Energies are from the Fermi level, and states are counted down to −12 eV. A shell may have gaps between its marks, so its centre is a mean and needn't be a level. Weight in a distant band can pull a mark far out, and the centre too.", "Densities of states are of both spins, and are converged to about 5%, except beside narrow peaks and in dips. Those at the Fermi level are averaged over about 0.1 eV, so beside a steep edge they take in its tail.", "The rest of the states lies in shells that aren't named, such as most elements' outer s, or in no orbital, as between the atoms. Most metals' empty p shells aren't projected on, so their neighbours' counts and shares take in part of that weight.", "The remaining notes are on the crystal's structure and ground state.", "r²SCAN puts the magnetic metals Cr, Fe and Co too low in energy beside many of their compounds, so one that has been made can seem unstable, most of all where that element is among its competing phases.", "r²SCAN can give a metal moments that are too large, or that the real one lacks, and can choose the wrong order."], "caution": "The crystal's structure or ground state is in some doubt; see the notes after the results.", "values": {"filled_shells": {"Co 3d": {"electrons_per_atom": 7.8, "centre_eV": -2.7, "lower_mark_eV": -4.9, "upper_mark_eV": -0.8}, "Cu 3d": {"electrons_per_atom": 9.8, "centre_eV": -3.12, "lower_mark_eV": -4.7, "upper_mark_eV": -1.7}}, "states_at_the_fermi_level_per_eV_per_atom": 0.46, "mean_states_per_eV_per_atom_in_ranges_from_the_fermi_level": {"−1.5 to 0 eV": 0.93, "−0.3 to 0 eV": 0.49, "0 to 0.3 eV": 0.5, "0 to 1.5 eV": 0.71}, "shares_at_the_fermi_level_percent": {"Co 3d": 61, "Cu 3d": 12, "the rest": 27}, "states_at_the_fermi_level_per_eV_per_atom_of_its_element": {"Co 3d": 0.56, "Cu 3d": 0.11}}, "structure": {"cell": {"a": 2.491, "c": 24.732}, "sites": [["Co", "6c", 0, 0, 0.1275], ["Cu", "6c", 0, 0, 0.3756]], "relaxed_in": "r²SCAN", "starting_structure": "a calculated one from the Open Quantum Materials Database"}, "ground_state": {"method": "r²SCAN", "program": "our DFT code", "energy_above_hull_meV_per_atom": 70, "magnetic_order": "antiferromagnetic", "kind_of_order_is_decided_in_this_method": false}, "notes_on_the_results": {"notes": ["Within 1.5 eV of the Fermi level the density of states, per eV and atom and averaged over about 0.1 eV, is highest (1.44) at −1.45 eV. Within 1.5 eV of the Fermi level it is lowest (0.46) at the Fermi level.", "The remaining notes are on the crystal's structure and ground state.", "Another structure of this formula, one from OQMD in space group P3m1, lies 28 meV per atom below the crystal.", "The magnetic order is undecided, since the lowest states are too close to rank with confidence."]}, "run_times": {"this_property": ["Our DFT code, r²SCAN single point with density of states (8 atoms, 16×16×16 k-mesh, 30×30×30 k-mesh for the density of states, spin-polarised): 10 min on 16 vCPUs (Intel Xeon)."]}}